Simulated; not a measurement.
{"material": "amorphous Ta₀.₇Ga₀.₃O₂.₂ on 4H-SiC", "family": "amorphous insulators on GaN and silicon carbide", "design": {"channel": "4H-SiC", "host": "Ta", "guest": "Ga", "share": 0.3, "nitrogen": 0}, "what": "one cell of amorphous Ta₀.₇Ga₀.₃O₂.₂", "formula": "Ga9Ta21O66", "method": "Quenched from the melt with the learned potential PET-MAD, which also gave the vibrations, and relaxed with its cell in r²SCAN (our DFT code). The gap with vibrations is from one snapshot, so its difference from the gap at rest is noisy. A gap is at Γ. It passes over one filled level for every 20 anions, and up to as many empty ones that are spread over fewer than ten atoms. The optical permittivity is from r²SCAN in VASP.", "check_against_measurements": {"summary": "Barriers for holes were compared with 18 photoemission values from three groups, mostly of simple oxides on GaN. A change of insulator within one group's values was 0.63 eV off, against 1.03 eV for predicting no change, but among the metal oxides alone it was hardly better than predicting no change. Barriers for electrons failed the same check (1.6 eV off, no better than no change), and oxynitrides, the interface's own dipole and the other properties are unchecked.", "properties": {"barrier for holes": {"bar": "missed, with an error in a change of 0.63 eV, where 0.5 was allowed and predicting no change gives 1.03", "least_change_taken_as_resolved": "0.65 eV"}}, "failed": {"barrier for electrons": "an error in a change of 1.63 eV, against a bar of 0.50 and 1.60 for predicting no change"}}, "known_limit": "Against 12 measured cases on GaN and SiC, ten of this method's conduction edges were within about 0.8 eV, as often high as low. MgO's was about 3 eV too low, and that of an oxide of Al and Ti 1.5 eV too high. So a change in the barrier for electrons between insulators was no better than predicting none.", "caveats": ["By our own rule, a cell is partly crystallised if its cations' strongest Bragg peak is over half a perfect crystal's. Glassy ones have 0.15 to 0.4 of it, and some lie between.", "The hybrid's gaps of these glasses can miss those of real films by about 2 eV either way. Silica's is 9.9 eV against a measured 8.9 (Afanas'ev and Stesmans, 2000), and MgO's barriers on GaN are 2.3 eV for holes and 0.1 for electrons, against a measured 1.2 and 2.8 (Supardan and colleagues, 2019)."], "quench_ps": 14.1, "partly_crystallised": false, "density_g_cm3": 6.311, "optical_permittivity_zz": 3.572, "gap_ev": {"r2scan": 3.912, "hse06": 4.987, "dielectric_dependent_pbe0": 6.033, "dielectric_dependent_pbe0_with_vibrations": 5.903}, "cations": {"Ga": {"anions_around": 4.333, "median_bond_angstrom": 1.878}, "Ta": {"anions_around": 5.476, "median_bond_angstrom": 1.95}}, "largest_force_left_ev_angstrom": 0.054, "structure_from_learned_potential": {"lattice_angstrom": [[11.357, 0.0, 0.0], [0.0, 11.357, 0.0], [0.0, 0.0, 11.357]], "sites_fractional": [["Ta", 0.1368, 0.3601, 0.8323], ["O", 0.9125, 0.1247, 0.1326], ["Ta", 0.3694, 0.7466, 0.1903], ["O", 0.444, 0.1947, 0.326], ["O", 0.9255, 0.7879, 0.5066], ["O", 0.9192, 0.645, 0.7773], ["Ta", 0.5701, 0.3794, 0.6851], ["Ga", 0.5659, 0.2873, 0.3773], ["Ta", 0.0896, 0.3244, 0.3623], ["Ta", 0.8616, 0.4932, 0.709], ["Ta", 0.9276, 0.5271, 0.2068], ["Ta", 0.3733, 0.6788, 0.4575], ["Ta", 0.8595, 0.9356, 0.4666], ["O", 0.5004, 0.3296, 0.5281], ["O", 0.8282, 0.9212, 0.9778], ["O", 0.6851, 0.7993, 0.7267], ["O", 0.7566, 0.3832, 0.6154], ["O", 0.5762, 0.4771, 0.0324], ["Ga", 0.049, 0.036, 0.6466], ["O", 0.5831, 0.1044, 0.0234], ["O", 0.7675, 0.4835, 0.85], ["O", 0.6984, 0.0275, 0.8119], ["O", 0.8, 0.2322, 0.9541], ["O", 0.5493, 0.8781, 0.9347], ["O", 0.5255, 0.7227, 0.5323], ["O", 0.0468, 0.5671, 0.1062], ["Ta", 0.9119, 0.2752, 0.0585], ["O", 0.574, 0.5401, 0.7132], ["O", 0.8887, 0.9673, 0.3108], ["Ta", 0.7203, 0.5481, 0.9966], ["O", 0.1515, 0.0061, 0.5162], ["O", 0.2967, 0.775, 0.3391], ["O", 0.3291, 0.1476, 0.6177], ["O", 0.5596, 0.4138, 0.2746], ["O", 0.7119, 0.2382, 0.4005], ["Ta", 0.8834, 0.9595, 0.1324], ["O", 0.5355, 0.8079, 0.3194], ["O", 0.5418, 0.6677, 0.1443], ["O", 0.1431, 0.6521, 0.6649], ["O", 0.405, 0.0909, 0.8678], ["Ta", 0.3293, 0.3011, 0.5855], ["O", 0.1771, 0.4991, 0.902], ["O", 0.8412, 0.477, 0.3715], ["O", 0.4158, 0.5952, 0.3066], ["Ga", 0.1515, 0.8842, 0.0214], ["O", 0.7122, 0.7001, 0.9477], ["O", 0.0379, 0.3042, 0.9655], ["Ga", 0.8163, 0.3367, 0.4622], ["O", 0.6168, 0.2772, 0.7982], ["O", 0.3603, 0.3664, 0.1496], ["Ta", 0.2962, 0.9638, 0.5767], ["O", 0.9865, 0.3602, 0.2208], ["O", 0.8359, 0.4322, 0.0769], ["O", 0.445, 0.9838, 0.5016], ["O", 0.3047, 0.7968, 0.558], ["O", 0.02, 0.8892, 0.7201], ["O", 0.121, 0.7434, 0.9195], ["Ta", 0.6986, 0.8754, 0.8721], ["O", 0.9785, 0.3939, 0.7591], ["O", 0.7785, 0.6164, 0.1573], ["O", 0.97, 0.2773, 0.4604], ["O", 0.9118, 0.0521, 0.5649], ["Ta", 0.876, 0.631, 0.4549], ["O", 0.2207, 0.7641, 0.115], ["Ta", 0.6659, 0.7412, 0.2348], ["Ta", 0.4501, 0.0026, 0.0012], ["O", 0.1078, 0.0322, 0.9586], ["O", 0.1107, 0.1444, 0.7446], ["Ga", 0.6658, 0.1599, 0.8976], ["O", 0.7368, 0.6997, 0.3773], ["O", 0.9701, 0.5339, 0.5682], ["Ga", 0.632, 0.6746, 0.6472], ["O", 0.1884, 0.3849, 0.6589], ["Ga", 0.1432, 0.5207, 0.5645], ["Ga", 0.5541, 0.8798, 0.4636], ["O", 0.7689, 0.6096, 0.5915], ["O", 0.3059, 0.5482, 0.524], ["Ta", 0.23, 0.0777, 0.8569], ["O", 0.348, 0.1073, 0.1058], ["O", 0.9618, 0.6544, 0.3107], ["O", 0.3366, 0.5911, 0.0913], ["O", 0.1661, 0.2141, 0.2505], ["O", 0.4266, 0.8877, 0.1358], ["O", 0.2947, 0.9321, 0.9543], ["Ta", 0.3275, 0.2191, 0.2152], ["O", 0.1124, 0.4806, 0.4], ["O", 0.4101, 0.3676, 0.7225], ["O", 0.7005, 0.9296, 0.4885], ["Ta", 0.0534, 0.7383, 0.7664], ["Ta", 0.469, 0.4968, 0.1673], ["Ga", 0.1817, 0.6165, 0.0254], ["O", 0.246, 0.251, 0.8839], ["O", 0.7347, 0.873, 0.176], ["O", 0.0195, 0.8803, 0.1231], ["O", 0.2561, 0.9573, 0.7344], ["O", 0.2438, 0.3003, 0.4418]]}, "structure_after_r2scan": {"lattice_angstrom": [[11.461, -0.131, 0.016], [-0.131, 11.091, -0.1], [0.016, -0.1, 11.353]], "sites_fractional": [["Ta", 0.1362, 0.3497, 0.8214], ["O", 0.9094, 0.1265, 0.1307], ["Ta", 0.3691, 0.7394, 0.1901], ["O", 0.4458, 0.1819, 0.3329], ["O", 0.921, 0.7938, 0.5088], ["O", 0.9218, 0.6464, 0.7765], ["Ta", 0.5694, 0.3788, 0.6809], ["Ga", 0.5701, 0.2794, 0.3719], ["Ta", 0.0844, 0.3209, 0.3503], ["Ta", 0.8615, 0.4895, 0.7094], ["Ta", 0.9261, 0.5319, 0.2051], ["Ta", 0.3772, 0.6761, 0.4565], ["Ta", 0.8633, 0.9456, 0.4704], ["O", 0.5057, 0.3408, 0.5176], ["O", 0.8218, 0.92, 0.9876], ["O", 0.6857, 0.8045, 0.7288], ["O", 0.7556, 0.378, 0.6118], ["O", 0.573, 0.4679, 0.0278], ["Ga", 0.0526, 0.0436, 0.6521], ["O", 0.5809, 0.1142, 0.0334], ["O", 0.7724, 0.4794, 0.8522], ["O", 0.6947, 0.0308, 0.8181], ["O", 0.7969, 0.2325, 0.9482], ["O", 0.547, 0.8802, 0.9431], ["O", 0.5257, 0.7219, 0.5385], ["O", 0.046, 0.5715, 0.1052], ["Ta", 0.9108, 0.275, 0.05], ["O", 0.5799, 0.5399, 0.7214], ["O", 0.9026, 0.9774, 0.3169], ["Ta", 0.7168, 0.5449, 0.9975], ["O", 0.1495, 0.0059, 0.5206], ["O", 0.2934, 0.7618, 0.3372], ["O", 0.3221, 0.1618, 0.5948], ["O", 0.5639, 0.4037, 0.2649], ["O", 0.7136, 0.2284, 0.3961], ["Ta", 0.8856, 0.9578, 0.1399], ["O", 0.5296, 0.8029, 0.3288], ["O", 0.5406, 0.6634, 0.1451], ["O", 0.1442, 0.6566, 0.658], ["O", 0.4107, 0.0984, 0.8787], ["Ta", 0.3298, 0.3193, 0.5652], ["O", 0.171, 0.4973, 0.8922], ["O", 0.8434, 0.473, 0.3673], ["O", 0.4185, 0.586, 0.3056], ["Ga", 0.1541, 0.8841, 0.0237], ["O", 0.7051, 0.6975, 0.9461], ["O", 0.0353, 0.2993, 0.9544], ["Ga", 0.8182, 0.3307, 0.4599], ["O", 0.6081, 0.278, 0.7972], ["O", 0.3515, 0.3588, 0.1643], ["Ta", 0.2979, 0.9707, 0.5749], ["O", 0.9886, 0.3619, 0.2136], ["O", 0.836, 0.4324, 0.0763], ["O", 0.452, 0.9905, 0.5122], ["O", 0.308, 0.7998, 0.5516], ["O", 0.0275, 0.8959, 0.7275], ["O", 0.1244, 0.7425, 0.9175], ["Ta", 0.6943, 0.8771, 0.8785], ["O", 0.9777, 0.3887, 0.7499], ["O", 0.7756, 0.6179, 0.1563], ["O", 0.97, 0.2724, 0.4534], ["O", 0.9136, 0.0611, 0.5781], ["Ta", 0.8726, 0.6311, 0.4568], ["O", 0.2235, 0.7611, 0.1128], ["Ta", 0.6616, 0.7373, 0.2437], ["Ta", 0.4497, 0.0063, 0.0147], ["O", 0.1151, 0.0345, 0.9598], ["O", 0.1192, 0.1571, 0.7499], ["Ga", 0.6557, 0.1658, 0.9008], ["O", 0.7275, 0.6862, 0.383], ["O", 0.9668, 0.534, 0.565], ["Ga", 0.6339, 0.675, 0.6494], ["O", 0.1854, 0.3831, 0.6448], ["Ga", 0.1387, 0.5227, 0.5573], ["Ga", 0.5565, 0.8831, 0.4715], ["O", 0.7691, 0.6095, 0.5943], ["O", 0.3091, 0.5405, 0.5217], ["Ta", 0.2401, 0.084, 0.864], ["O", 0.3446, 0.1059, 0.1195], ["O", 0.9521, 0.665, 0.3098], ["O", 0.3355, 0.5824, 0.0891], ["O", 0.1519, 0.1935, 0.2532], ["O", 0.4288, 0.8866, 0.1437], ["O", 0.2984, 0.9334, 0.9567], ["Ta", 0.3184, 0.2134, 0.2382], ["O", 0.1105, 0.4821, 0.3956], ["O", 0.408, 0.3719, 0.7095], ["O", 0.7047, 0.9331, 0.4834], ["Ta", 0.0572, 0.74, 0.7656], ["Ta", 0.4684, 0.4866, 0.1651], ["Ga", 0.1829, 0.6113, 0.0208], ["O", 0.2518, 0.26, 0.8919], ["O", 0.7377, 0.8727, 0.1945], ["O", 0.0199, 0.8795, 0.1206], ["O", 0.2658, 0.9681, 0.7332], ["O", 0.2555, 0.3085, 0.4099]]}, "run_times": ["r²SCAN and HSE06 on the channel's crystal in our DFT code (8 atoms): 8 s on 16 vCPUs (Intel Xeon).", "melt, quench and vibrations of the glass with PET-MAD, 6 runs (96 atoms): 1,334 to 1,470 s each on 4 vCPUs (AMD EPYC).", "r²SCAN relaxation of the glass in our DFT code, 6 runs (96 atoms): 262 to 1,346 s each on 16 vCPUs (Intel Xeon).", "levels of the glass in our DFT code, once with HSE06 and twice with dielectric-dependent PBE0, 6 runs (96 atoms): 199 to 404 s each on 16 vCPUs (AMD EPYC).", "melt and quench of the insulator on the channel with PET-MAD, 10 runs (276 atoms): 1,074 to 2,753 s each on 16 vCPUs (AMD EPYC).", "r²SCAN relaxation of the stack in our DFT code, 10 runs (372 atoms): 170 to 690 s each on 16 vCPUs (AMD EPYC, Intel Xeon)."]}